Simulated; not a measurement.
{"property": "binding of a point defect to a dislocation", "host": "AlAs", "host_structure": "zinc-blende", "dislocation": "90° Shockley partial", "burgers_vector": "1/6⟨112⟩, 2.32 Å long", "line": "⟨110⟩", "glide_plane": "{111}", "core": "Al core", "form": "glide set, with the double-period reconstruction", "defect": "Si in place of As", "series": ["Substitutes for As, and its vacancy, at the 90° Shockley partial (Al core; double period) in AlAs, by defect", "Si in place of As at the dislocations of AlAs, by dislocation"], "definition": "The defect's energy in the perfect crystal less that at its best place found at the core, each over the same cell without it, so that a positive value means attraction. The defect is defined by the atoms added and removed, and may take any shape. The main value has the Fermi level at the middle of each method's own gap, and on each side the charge that HSE06 makes stable there, among those found. The cores' own bands keep their filling.", "cell": "A periodic cell of 576 atoms, 16.1 Å long along the line, has two straight dislocations of opposite sign, joined by a ribbon of intrinsic stacking fault. Each lies 20 Å from the nearest other, and the cell was strained to cancel its mean stress, except along the line. The two cores are chemically unlike, and can carry opposite charges, which shifts each one's electrostatic potential. One dislocation takes the defect.", "method": "Plane-wave PAW DFT in our DFT code, at 0 K, with no vibrations or spin–orbit coupling. Every run has a cutoff of 330 eV (the middle of its fade, and below the program's default for many elements), with our DFT code's larger frozen core for As, and Gaussian smearing of 0.01 eV. r²SCAN relaxed the structures, at its own lattice. The values in HSE06 and a dielectric-dependent r²SCAN hybrid (12.1% exact exchange, which is 1/ε∞ in r²SCAN) are single points on those. Each supercell's energy follows our DFT code's search for lower electronic states, magnetic ones included. The reference is a perfect supercell of 576 atoms with the same length along the line. Forces are under 0.02 eV/Å, at the k-point (¼, ¼, ¼). Charged cells have Kumagai and Oba's correction, with r²SCAN's static permittivity (a mean of 10.3), and the two cells are aligned by the potential at the atoms farthest from the cores. A charge counts only where our own test finds its carriers bound to the defect, and not spread through the cell or along a core. A carrier that only a hybrid's own relaxation would trap is missed.", "search": "At the core the learned potential PET-MAD made 64 relaxations, from unlike sites and from random leaps. At each charge of the main search another learned potential relaxed 44 starts. DFT relaxed 32 structures: the lowest of those and some sites picked for their strain or bonding, and at other charges its own lowest and some with a bond opened. The perfect crystal was searched likewise, with 3 in DFT.", "known_errors": "This kind of calculation missed its small check against measurements. In Si, r²SCAN binds neutral O 44% and neutral B 90% more strongly than measured, and neutral Au 53% more weakly, though measurements average over sites. A weaker check of sites, mostly against images of nitride alloys, passed with 9 of 10: in eight cases in GaN, AlN and diamond (four from one experiment) r²SCAN puts the solute on the observed side of the core, as its size alone would, and in GaN it picks the dislocation that gathers more Al, but not the one that gathers more Mg. Binding energies in other hosts, and the charge levels, are unchecked. In 15 repeats, a cell with 1.8 times the atoms changed r²SCAN's binding by 0.025 eV (3%) on average, and by up to 0.08 eV (20%) for a charged dopant in GaAs. In 5, a longer line changed it by 0.016 eV (1%) on average. In 29 random cases, two searches from different seeds, one twice as wide and neither with exchanges of atoms, gave main values within 0.05 eV in 25. For a vacancy and an interstitial in SiC they differed by 0.6 and 0.7 eV (19 and 66%). In 6 cases the energy at some charge differed by over 0.1 eV, so the other charges and the levels are less sure. On 67 bindings in 14 semiconductors, r²SCAN in VASP differed by 0.024 eV (2%) on average, and at most by 0.18 eV (43%), for Cu in InP. That leaves out five in which VASP ended in another spin state, and those in which it gave no value. In 58 tests of r²SCAN, PBEsol and RPBE on small cells, these settings gave forces within 0.5% of those at 600 eV with the default cores.", "doubts": ["A charged defect's binding here includes the electrostatic potential of a charged line, which depends on the distance to the other core, and in a real crystal on its screening."], "charge": {"at_the_core": 1, "in_the_perfect_crystal": -1}, "binding_energy_eV": {"r²SCAN": 0.67, "HSE06": 0.81, "dielectric-dependent r²SCAN hybrid": 0.74}, "agreement": "All find attraction. They span 0.14 eV, or 19% of their mean size.", "by_charge": {"+3": {"r²SCAN at the core": "5 Al at 2.40–2.90 Å, 0.0 μB, but not stable while the clean core is neutral, so the core itself may hold these carriers", "r²SCAN in the perfect crystal": "not calculated"}, "+2": {"r²SCAN at the core": "5 Al at 2.40–2.89 Å, 1.0 μB, but not stable while the clean core is neutral, so the core itself may hold these carriers", "r²SCAN in the perfect crystal": "not calculated"}, "+1": {"r²SCAN at the core": "5 Al at 2.40–2.90 Å, 0.0 μB", "r²SCAN in the perfect crystal": "leaves holes in a band"}, "0": {"r²SCAN at the core": "4 Al at 2.44–2.49 Å, 1.0 μB", "r²SCAN in the perfect crystal": "4 Al at 2.42–2.47 Å, 1.0 μB", "binding_eV": {"r²SCAN": 0.92}}, "−1": {"r²SCAN at the core": "4 Al at 2.44–2.50 Å, 0.0 μB", "r²SCAN in the perfect crystal": "4 Al at 2.40 Å, 0.0 μB", "binding_eV": {"r²SCAN": 0.07, "HSE06": 0.07}}}, "charge_levels": {"about": "Transitions between the charges that count, in eV above the perfect crystal's valence edge, so with no shallow, hydrogen-like ones. HSE06 has only the charges that r²SCAN makes stable, or nearly so, in or near its gap, at the core or in the crystal. The core's are given only within the window in which the clean core stays neutral, as judged by the clean array's bands and by opening a bond to trap two carriers. Here it's narrowed by a deeper trap, which separate runs found by relaxing a guest's charged form without the guest.", "r²SCAN": {"crystal's_gap": 1.81, "in_the_perfect_crystal": {"0/−1": 0.19}, "window": [0.81, 1.29], "at_the_core": {"+1/−1": 1.2}, "binding_eV_with_the_Fermi_level_at_the_window's_ends": [0.86, 0.07]}, "HSE06": {"crystal's_gap": 2.09, "in_the_perfect_crystal": {"0/−1": 0.29}, "window": [0.97, 1.68], "at_the_core": {"+1/−1": 1.41}, "binding_eV_with_the_Fermi_level_at_the_window's_ends": [0.95, 0.07]}}, "by_place": {"about": "r²SCAN's binding at each unlike place that it relaxed, with the charge −1 there and in the perfect crystal. It leaves out 6 where the defect didn't hold that charge or the other dislocation changed, which may be lower.", "columns": ["x from the core's middle (Å)", "y", "the clean site's volume (% over the crystal's)", "nearest atoms", "binding (eV)"], "rows": [[-2.4, -3.4, 8.1, "4 Al at 2.44–2.50 Å", 0.07], [-10.6, -10.2, 0.1, "4 Al at 2.40 Å", 0.03, "between the dislocations"], [1.1, -3.5, 4.6, "4 Al at 2.41–2.49 Å", 0.0], [3.3, 3.0, -3.3, "4 Al at 2.35–2.40 Å", -0.5]]}, "structures_in_r²SCAN": {"about": "Of the main states. Atoms are given in Å from the guest, with z along the line, and at the core y normal to {111}. The crystal's nearest neighbours are 2.46 Å apart. A Löwdin charge depends on its basis, and suits only a comparison of the two places.", "clean_core": {"period_ang": 8.03, "in_8.03_ang_of_line": {"rings_of_3_4_5_or_7_atoms": {"5": 4, "7": 8}, "atoms_without_their_four_usual_neighbours": {"Al bonded to 1 Al and 3 As": 4}}, "shortest_and_longest_bonds_ang": {"Al–As": [2.4, 2.6], "Al–Al": [2.57, 2.58]}, "least_and_greatest_bond_angle_deg": [92, 136]}, "at_the_core": {"ang_from_the_core's_middle": 0.3, "side": "level with its middle", "clean_site's_Voronoi_volume_percent_over_the_crystal's": 2.1, "clean_site's_neighbours": {"Al": 4}, "electron's_potential_energy_at_the_clean_site_over_the_far_atoms'_eV": 0.51, "nearest_atoms": "5 Al at 2.40–2.90 Å", "ang_off_its_site": 0.76, "host_atoms_that_moved_over_0.3_bonds": 1, "Lowdin_charge_e": -0.32, "moment_added_to_the_cell_muB": 0.0, "charge_correction_eV": 0.08, "atoms": ["Si 0.00 0.00 0.00", "Al 0.02 0.96 2.20", "Al 0.04 -2.45 0.29", "Al -0.53 0.97 -2.30", "Al 2.70 0.81 0.30", "Al -2.75 0.83 0.42", "As -0.02 3.32 -1.76", "As 1.31 -3.32 -1.68", "As -2.34 -3.29 0.37", "As -0.08 3.36 2.35", "As 0.82 -0.08 -4.03", "As 1.30 -3.34 2.27", "As 0.78 -0.13 4.22", "Al -1.10 4.15 0.26", "As -4.05 -0.08 -1.46", "As 4.01 -0.09 -1.60"]}, "in_the_perfect_crystal": {"nearest_atoms": "4 Al at 2.40 Å", "ang_off_its_site": 0.0, "host_atoms_that_moved_over_0.3_bonds": 0, "Lowdin_charge_e": -0.43, "moment_added_to_the_cell_muB": 0.0, "charge_correction_eV": 0.07, "atoms": ["Si 0.00 0.00 0.00", "Al -1.13 0.80 -1.96", "Al -1.13 0.80 1.96", "Al 2.26 0.80 0.00", "Al 0.00 -2.40 0.00", "As -0.01 0.01 -4.02", "As -0.01 0.01 4.02", "As 2.33 3.28 0.00", "As 3.49 0.01 -2.00", "As 1.16 -3.29 2.00", "As -2.32 -3.29 0.00", "As -3.48 0.01 -2.02", "As 1.16 -3.29 -2.00", "As -1.17 3.28 -2.02", "As -3.48 0.01 2.02", "As 3.49 0.01 2.01", "As -1.17 3.28 2.02"]}}, "run_times": ["r²SCAN relaxation of the host alone in the dipole's cell, with a search for lower electronic states, in our DFT code (576 atoms): 30 s on one H100.", "a search of a defect's sites and shapes, with the learned potential PET-MAD, 2 runs (576 atoms): 176 to 257 s each on 16 vCPUs (AMD EPYC, Intel Xeon).", "r²SCAN relaxation of the defect in the dipole's cell, with a search for lower electronic states, in our DFT code, 32 runs (576 atoms): 28 to 77 s each on one H100.", "relaxations with a learned potential, and not DFT, 8 runs (576 atoms): 2 to 14 s each on one shared H100.", "r²SCAN relaxation of the host after the guest has left, in the dipole's cell, with a search for lower electronic states, in our DFT code, 3 runs (576 atoms): 44 to 47 s each on one H100.", "HSE06 single point of the defect in the dipole's cell, with a search for lower electronic states, in our DFT code, 4 runs (576 atoms): 50 to 51 s each on one H100.", "HSE06 single point of the host alone in the dipole's cell, with a search for lower electronic states, in our DFT code (576 atoms): 49 s on one H100.", "r²SCAN relaxation of carriers that the clean core traps, in the dipole's cell, with a search for lower electronic states, in our DFT code, 2 runs (576 atoms): 29 to 52 s each on one H100.", "HSE06 single point of carriers that the clean core traps, in the dipole's cell, with a search for lower electronic states, in our DFT code (576 atoms): 49 s on one H100.", "dielectric-dependent r²SCAN hybrid single point of the defect in the dipole's cell, with a search for lower electronic states, in our DFT code (576 atoms): 68 s on one H100.", "dielectric-dependent r²SCAN hybrid single point of the host alone in the dipole's cell, with a search for lower electronic states, in our DFT code (576 atoms): 77 s on one H100.", "r²SCAN relaxation of the host alone in the perfect supercell, with a search for lower electronic states, in our DFT code (576 atoms): 24 s on one H100.", "r²SCAN relaxation of the defect in the perfect supercell, with a search for lower electronic states, in our DFT code, 3 runs (576 atoms): 26 to 108 s each on one H100.", "HSE06 single point of the defect in the perfect supercell, with a search for lower electronic states, in our DFT code, 2 runs (576 atoms): 49 to 60 s each on one H100.", "HSE06 single point of the host alone in the perfect supercell, with a search for lower electronic states, in our DFT code (576 atoms): 50 s on one H100.", "dielectric-dependent r²SCAN hybrid single point of the defect in the perfect supercell, with a search for lower electronic states, in our DFT code (576 atoms): 70 s on one H100.", "dielectric-dependent r²SCAN hybrid single point of the host alone in the perfect supercell, with a search for lower electronic states, in our DFT code (576 atoms): 72 s on one H100."]}